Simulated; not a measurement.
{"formula": "VMnAs2", "space_group": "Pnnm", "property": "magnetic moments under pressure", "method": {"name": "r²SCAN, from cells of slightly less and more volume with the shape and atoms relaxed, at 0 K", "program": "dft", "known_error": "In our tests of r²SCAN on three strongly magnetic metals, the net moment's fall with pressure was within 12% of the measured one in two of them, but three times too small in YFe₂, and in 29 crystals whose d ln m/d ln V was 1 or more, another meta-GGA found no magnetic order in half, and typically differed by a factor of two in the rest."}, "notes": ["r²SCAN can give V, Cr or Mn moments that are too large, or that the real metal lacks, and may then make it far too soft. In one test, on ten metals in which a third or more of the atoms were of those elements and had at least 1 μB, three bulk moduli were 24 to 43% below the measured ones, and the rest within 18%.", "The remaining notes are on the crystal's structure and ground state.", "r²SCAN can give a metal moments that are too large, or that the real one lacks, and can choose the wrong order."], "structure": {"cell": {"a": 5.84, "b": 6.53, "c": 3.563}, "sites": [["V", "2a", 0, 0, 0], ["Mn", "2d", 0, 0.5, 0.5], ["As", "4g", 0.2453, 0.3292, 0]], "relaxed_in": "r²SCAN", "starting_structure": "a guess, made by putting other elements into another crystal's structure, and relaxing or resizing it with learned potentials"}, "values": {"log_moment_slope_with_log_volume": 1.21, "hydrostatic_bulk_modulus_GPa": 78.0}, "ground_state": {"method": "r²SCAN", "program": "dft", "energy_above_hull_meV_per_atom": 9, "magnetic_order": "ferromagnetic"}, "notes_on_the_results": {"notes": ["With 2% less and more volume (steps of 0.02 in ln V), and the shape and atoms relaxed, in the same magnetic order, the pressure changes by +1.57 and −1.55 GPa, which is a bulk modulus of 78.0 GPa. Each 1% of volume changes a by 0.41%, b by 0.33% and c by 0.26%.", "The integral of the spin density's size, which is 1.59 μB per atom, changes by −2.57% when squeezed and by +2.26% when stretched, so d ln m/d ln V is 1.21. The net moment changes by −0.151 and +0.120 μB per formula unit."]}, "run_times": {"this_property": ["r²SCAN relaxation in a fixed cell, 6 runs (8 atoms, 660 k-points, spin-polarised): from 13 s (1 step) to 29 s (3 steps) on 16 vCPUs (Intel Xeon), summing to 2.2 min."]}}